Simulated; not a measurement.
{"formula": "Rb2TlInCl4", "space_group": "P2/m", "property": "spin–orbit splittings at the band edges", "method": {"name": "r²SCAN with spin–orbit coupling", "program": "dft", "known_error": "In our tests on 11 semiconductors with no atom heavier than tellurium, r²SCAN's split-off energies were typically 5% under the measured ones (in Carrier and Wei, arXiv:cond-mat/0403409), while its gaps are usually too narrow, and its spin splittings have had only one test against measurement (Sakano et al., arXiv:1205.3005)."}, "notes": ["The bands, and so the gap, were made self-consistent with spin–orbit coupling, with no atom moved.", "The crystal has an inversion, which with time reversal keeps every level twofold, so no band's spins are split.", "Coordinates of k are in the reciprocal axes of the conventional cell.", "The remaining notes are on the crystal's structure and ground state.", "Without spin–orbit coupling, the gap in r²SCAN+rVV10 of a halide of Tl or Pb is typically about 10% too narrow.", "With spin–orbit coupling a gap in r²SCAN+rVV10 is usually too narrow, so it needn't be nearer the real one than the gap without."], "values": {"r²SCAN_gap_without_the_coupling_eV": 3.21, "r²SCAN_gap_with_the_coupling_eV": 3.09, "valence_top_at": "zone-boundary point k = (0, 0.5, 0.5)", "conduction_bottom_at": "zone-boundary point k = (0.5, 0, 0)", "valence_spin_splitting_meV": 0, "valence_spin_splitting_coefficient_α_eV_Å": 0, "conduction_spin_splitting_meV": 0, "conduction_spin_splitting_coefficient_α_eV_Å": 0}, "structure": {"cell": {"a": 7.876, "b": 4.57, "c": 7.912, "beta": 109.58}, "sites": [["Rb", "1a", 0, 0, 0], ["Rb", "1f", 0, 0.5, 0.5], ["Tl", "1e", 0.5, 0.5, 0], ["In", "1g", 0.5, 0, 0.5], ["Cl", "2m", 0.2547, 0, 0.7508], ["Cl", "2n", 0.2551, 0.5, 0.2523]], "relaxed_in": "r²SCAN+rVV10", "starting_structure": "a calculated one from the Alexandria database"}, "ground_state": {"method": "r²SCAN+rVV10", "program": "dft", "energy_above_hull_meV_per_atom": 67, "magnetic_order": "none"}, "notes_on_the_results": {"notes": ["Without the coupling, neither edge is a threefold level that lies clear of the other bands, so no split-off energy is given."]}, "run_times": {"this_property": ["r²SCAN single point, 2 runs (8 atoms): 8 s (32 k-points) and 29 s (128 k-points) on 4 vCPUs (Intel Xeon).", "r²SCAN single point with band energies, 2 runs (8 atoms, 32 k-points): 13 s (bands at 33 k-points) and 17 s (bands at 94 k-points) on 4 vCPUs (Intel Xeon).", "r²SCAN+SOC single point with band energies (8 atoms, 32 k-points, with a search for the band edges over many further k-points): 12 s on 16 vCPUs (Intel Xeon).", "Together these used 7.7 vCPU-minutes."]}}